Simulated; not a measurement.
{"formula": "Rb4TeS", "space_group": "P4/mmm", "property": "band gap", "method": {"name": "HSE06, without phonons or spin–orbit coupling, but for the values that name the coupling", "program": "dft", "known_error": "In our tests on 150 semiconductors to which it gave 1 to 4 eV, HSE06 missed the measured gap by 0.3 eV on average, and was up to about 1 eV too narrow in ionic ones."}, "notes": ["The change that spin–orbit coupling makes to the gap is from HSE06 made self-consistent with it.", "In our tests on 16 gaps under 4 eV, HSE06 with the coupling was 0.2 eV narrower than measured on average, and it can be 1 eV narrower in an ionic crystal."], "values": {"band_gap_eV": 2.7, "gap_type": "direct", "valence_top_at": "Γ", "conduction_bottom_at": "Γ", "least_direct_gap_eV": 2.7, "band_gap_with_spin_orbit_eV": 2.52, "least_direct_gap_with_spin_orbit_eV": 2.52}, "structure": {"cell": {"a": 5.69, "c": 8.175}, "sites": [["Rb", "4i", 0, 0.5, 0.2698], ["Te", "1a", 0, 0, 0], ["S", "1d", 0.5, 0.5, 0.5]], "relaxed_in": "r²SCAN+rVV10", "starting_structure": "a calculated one from the Open Quantum Materials Database"}, "ground_state": {"method": "r²SCAN+rVV10", "program": "dft", "energy_above_hull_meV_per_atom": 22, "band_gap_eV": 2.13, "band_gap_with_spin_orbit_eV": 1.98, "magnetic_order": "none"}, "run_times": {"this_property": ["HSE06 single point, 2 runs (6 atoms): 9 s (32 k-points) and 9 s (18 k-points) on 16 vCPUs (Intel Xeon).", "HSE06+SOC single point (6 atoms, 18 k-points): 24 s on 16 vCPUs (Intel Xeon).", "Together these used 11 vCPU-minutes."]}}